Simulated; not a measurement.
{"formula": "KCmTe2", "space_group": "R-3m", "property": "relaxed structure and formation energy", "method": {"name": "r²SCAN+rVV10", "program": "dft", "known_error": "On compounds of Pa to Cm in our tests, with or without rVV10, it missed over 50 measured formation enthalpies by 0.07 to 0.08 eV per atom and 147 volumes by 2.2% on average."}, "notes": ["DFT took every step of the relaxation. No distortion of lower symmetry was looked for, except any that an order of spins or orbitals brings, so the crystal may be unstable against one.", "The values with spin–orbit coupling rest on a further run, with no atom moved and the spins started along c. All the others leave it out. With Pa to Cm we haven't tested the coupling's effect on the formation energy against measurement, and it can differ much between functionals and between programs.", "The hull is built from a list of measured and predicted phases of these elements, in the same method. Most of those were relaxed by a learned potential and then loosely by DFT, which in a few left the potential's cell as it was.", "In our tests the cohesive energies of Th to Cm missed by up to 1 eV per atom.", "The density takes Cm's mass number as 247.", "Our list of phases has no other structure of this formula, so none was compared.", "Nearly all the compounds of Cm from which the hull is built are copies of like elements' compounds, so a missing competing phase is likelier than usual.", "Curium has no stable isotope, so this crystal is radioactive.", "Its gap is called direct or indirect in the zone of the magnetic cell, which is twice as large as the crystal's primitive cell and folds its bands.", "The gap in r²SCAN+rVV10 is typically 20 to 30% too narrow, by our tests.", "With spin–orbit coupling a gap in r²SCAN+rVV10 is usually too narrow, so it needn't be nearer the real one than the gap without.", "r²SCAN+rVV10 can choose the wrong magnetic order, or give one to a crystal that really has none."], "values": {"formation_energy_eV_per_atom": -1.573, "energy_above_hull_meV_per_atom": 0, "cohesive_energy_eV_per_atom": 4.09, "band_gap_eV": 1.67, "gap_is_direct": true, "least_direct_gap_eV": 1.67, "density_g_per_cm3": 6.22, "volume_Å3_per_atom": 36.12, "magnetic_order": "antiferromagnetic", "kind_of_order_is_decided_in_this_method": true, "net_moment_μB_per_formula_unit": 0.0, "formation_energy_with_spin_orbit_eV_per_atom": -1.551, "band_gap_with_spin_orbit_eV": 1.41, "dimensions_of_bonding": 3, "is_polar": false, "nearest_neighbours_Å": {"Cm–Te": 3.15, "K–Te": 3.49}, "neighbours": {"K": "6 Te at 3.49 Å [KTe₆ octahedron, angles 81 to 99°]", "Cm": "6 Te at 3.15 Å [CmTe₆ octahedron]", "Te": "3 Cm at 3.15 Å and 3 K at 3.49 Å"}, "lowest_mixture_of_other_formulas": [{"formula": "Cm2Te3", "space_group": "Pnma", "share_of_atoms": 0.625, "formation_energy_eV_per_atom": -1.562, "structure_is_by_analogy": true}, {"formula": "K2Te", "space_group": "Fm-3m", "share_of_atoms": 0.375, "formation_energy_eV_per_atom": -1.205, "structure_is_from": "the Materials Project"}], "energy_above_that_mixture_meV_per_atom": -145}, "structure": {"cell": {"a": 4.539, "c": 24.292}, "sites": [["K", "3a", 0, 0, 0], ["Cm", "3b", 0, 0, 0.5], ["Te", "6c", 0, 0, 0.2384]], "relaxed_in": "r²SCAN+rVV10", "before_relaxation": {"source": "a guess, made by putting other elements into another crystal's structure, with its cell estimated from like compounds, by learned potentials and a fit to DFT's volumes", "space_group": "R-3m", "cell": {"a": 4.565, "c": 24.337}, "sites": [["K", "3a", 0, 0, 0], ["Cm", "3b", 0, 0, 0.5], ["Te", "6c", 0, 0, 0.2379]]}}, "notes_on_the_results": {"notes": ["Through its 6 Te, Cm shares edges with 6 Cm. That count leaves out K.", "The formation energy is relative to bcc K, antiferromagnetic distorted double hcp Cm and trigonal Te.", "The relaxed crystal is itself among the listed phases, one built by analogy with a form of KSmTe₂."]}, "run_times": {"relaxation_and_ground_state": ["r²SCAN+rVV10 single point, 7 runs (spin-polarised): from 10 s (4 atoms, 98 k-points, light settings) to 31 s (8 atoms, 32 k-points, light settings) on 4 vCPUs, summing to 2.3 min.", "r²SCAN+rVV10 relaxation (4 atoms, 64 k-points, spin-polarised, 6 steps): 44 s on 4 vCPUs (AMD EPYC).", "r²SCAN+rVV10 relaxation, 2 runs (spin-polarised): 15 s (4 atoms, 256 k-points, 3 steps) and 57 s (8 atoms, 128 k-points, 5 steps) on 16 vCPUs (AMD EPYC).", "r²SCAN+rVV10 single point with band energies, 2 runs (8 atoms, 128 k-points, spin-polarised): 16 s (bands at 10 k-points) and 28 s (bands at 96 k-points) on 16 vCPUs.", "r²SCAN+rVV10 single point with band energies (8 atoms, 24 k-points, bands at 10 k-points, spin-polarised): 82 s on 4 vCPUs (Intel Xeon).", "r²SCAN+rVV10+SOC single point with band energies, 2 runs (8 atoms, 24 k-points): 91 s (bands at 10 k-points) and 3.2 min (with a search for the band edges over many further k-points) on 16 vCPUs.", "Together these used 2.1 vCPU-hours."]}}